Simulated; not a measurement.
{"formula": "Co2MnSi", "space_group": "Fm-3m", "property": "vacancy", "of": {"defect": "Co vacancy", "charge": 0}, "method": {"name": "r²SCAN supercell, relaxed in a fixed cell", "program": "dft", "known_error": "In 25 pure metals the vacancy's energy was 0.3 eV from the measured one on average and up to 1.1 eV off; no alloy or metallic compound was checked, and of magnetic compounds only two oxides, whose O vacancies were 0.3 and 0.9 eV too high."}, "notes": ["It is in a ferromagnetic supercell of 64 atoms that repeats every 9.7 Å.", "In the compound the chemical potential of Co is at most its element's, and wherever it is lower, the vacancy costs less by as much.", "The remaining notes are on the crystal's structure and ground state.", "r²SCAN can give a metal moments that are too large, or that the real one lacks, and can choose the wrong order."], "values": {"formation_energy_with_its_atom_put_in_its_element_eV": 1.55, "the_same_with_no_atom_moved_eV": 2.07, "element_as": "ferromagnetic fcc Co (space group Fm-3m, lower in r²SCAN than its usual form)", "change_of_net_moment_muB": -3.0}, "structure": {"cell": {"a": 5.584}, "sites": [["Co", "8c", 0.25, 0.25, 0.25], ["Mn", "4a", 0, 0, 0], ["Si", "4b", 0.5, 0.5, 0.5]], "relaxed_in": "r²SCAN", "starting_structure": "a calculated one from the Materials Project"}, "ground_state": {"method": "r²SCAN", "program": "dft", "energy_above_hull_meV_per_atom": 0, "magnetic_order": "ferromagnetic"}, "notes_on_the_results": {"notes": ["Relaxing moves the nearest atoms: 4 Mn by 0.18 Å inwards on average; 4 Si by under 0.01 Å on average; 6 Co by 0.05 Å outwards on average.", "A learned potential (PET-OMat) gave DFT its first guess, and found no other low minimum by pushing the atoms around this vacancy."]}, "run_times": {"this_property": ["The learned potential PET-OMat, relaxations of a supercell with a vacancy (63 atoms, 1 defect position): 20 s on 16 vCPUs (Intel Xeon).", "r²SCAN relaxation in a fixed cell, 2 runs (3×3×3 k-mesh, spin-polarised, 4 steps): 6.2 min (63 atoms) and 9.1 min (64 atoms) on 16 vCPUs.", "r²SCAN single point, 2 runs (4 atoms, spin-polarised): 2 s (432 k-points) and 7 s (3,456 k-points) on 4 vCPUs (AMD EPYC).", "r²SCAN single point, 2 runs (63 atoms, spin-polarised): 3.5 min (3×3×3 k-mesh) and 4.4 min (6×6×6 k-mesh) on 16 vCPUs (AMD EPYC).", "Together these used 6.3 vCPU-hours.", "Its runs, timed or not, include those on the perfect crystal, but not any shared ones behind its element's energy."]}}